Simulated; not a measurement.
{"fragment": "MoI", "formula": "MoI", "face": "Mo(321)", "about": "Part of a network of reactions for the thermal atomic layer deposition of Mo on itself. The slab was cut from the crystal at rev-vdW-DF2's lattice (a = 3.149 Å), and is 8.2 Å thick, with its lowest 45% of atoms held. It has narrow (110) terraces, between close-packed steps. In rev-vdW-DF2's tests of this slab with Cl, CO and an adatom, a finer k-mesh than the energies' moved an energy of adsorption by up to 0.02 eV (0.9%), a wider cell (where the site was the same) by 0.010 eV (0.5%), and more held layers by 0.007 eV (0.4%), where the percentages are of those energies' mean size.", "method": "Plane-wave PAW DFT. rev-vdW-DF2 made the structures and vibrations, from starts that learned potentials proposed, and r²SCAN+rVV10, optB88-vdW and RPBE are single points on those structures. optB88-vdW is close kin to rev-vdW-DF2, so their agreement shows little, and RPBE has no dispersion, so it binds large fragments too weakly. A star marks what is adsorbed. Each fragment is alone in its cell on a clean face, where a film that grows is crowded and rough. Energies are electronic, with no zero-point energy unless they say so. The slab is Mo66, with its lowest 30 atoms held, in a cell of 1.11 nm² by 25 Å, with a dipole correction. Its k-mesh is 2×2 shifted for structures and 3×3 for energies, which are extrapolated from a Gaussian smearing of 0.2 eV. Each energy had a search for lower electronic states. rev-vdW-DF2's also tested for a magnet, and the other methods have spin only where it found one. Free molecules and solids were relaxed in rev-vdW-DF2 too, in cells and meshes of their own, and each method has one cutoff for them and the slab. Atoms count as bonded within 1.22 times the sum of their covalent radii plus 0.1 Å, and hollows of different stacking aren't told apart. Wavenumbers are with the slab held still, so by the reduced mass the stretch of a bond to one of its atoms is too low, by up to about half where that atom is much the lighter.", "search": "The learned potential PET-MAD relaxed 40 starts, which were made by docking it at random sites. It then tried 16 changes to the lowest. Another learned potential relaxed 48 more starts. DFT relaxed 5 of the proposed structures.", "known_errors": ["Against 9 binding energies of H, O and small molecules on Ru, Rh and Ir, derived from measurements, the mean absolute error was 0.33 eV (29% of the mean size) in rev-vdW-DF2, 0.49 (43%) in r²SCAN+rVV10, 0.33 (29%) in optB88-vdW and 0.29 (25%) in RPBE. In rev-vdW-DF2, all of them were too strong. RPBE's error is mostly that of NH₃ and two alkanes, which it binds too weakly or not at all. In rev-vdW-DF2, 7 differences between them of over 0.2 eV (0.61 on average) were 25% off, and 100% had the right sign. So rev-vdW-DF2 missed our pass mark (0.2 eV and 25%, with differences under 50% off and 85% right in sign). Trends between faces are barely tested. No measured case had a halogen, a precursor or a large ligand, or was on Mo or a compound.", "In all 26 whole reactions that were checked against tabulated enthalpies (of metal halides, carbonyls and RuO₄), all four methods put the way from the gaseous precursor to the film too far uphill, by a mean 1.6 to 1.9 eV a molecule (47% to 57% of the mean size). Their spread doesn't show this error, and how it's shared among the steps is unknown.", "A random 75 early fragments were searched again, about three times as hard and from another seed. In rev-vdW-DF2 that found a state over 0.1 eV lower (3% of a mean formation energy) in 6 of them, by at most 0.8 eV. The larger ones among them had had about 50 to 65 starts on PET-MAD, where later ones have 112."], "first_starts_that_became_something_else_on_PET-MAD": {"Mo* + I*": 6}, "formation_energy_eV": {"reaction": "Mo(solid) + HI(g) → MoI* + 0.5 H2(g)", "rev-vdW-DF2": -2.23, "r²SCAN+rVV10": -2.44, "optB88-vdW": -2.27, "RPBE": -1.83, "range": "0.61 eV, 28% of their mean size (0.21 eV without RPBE)", "signs": "agree"}, "in_rev-vdW-DF2": {"bonded": "Mo to 6 Mo; I to 2 Mo", "bonds_to_the_slab_Å": {"Mo1–Mo(s)": [2.4, 2.61, 2.77, 2.87, 2.97, 2.97], "I2–Mo(s)": [2.87, 2.88]}, "own_bonds_Å": {"Mo1–I2": 2.9}, "bader_charge_e": -0.4, "bader_charges_e": {"Mo1": 0.04, "I2": -0.44}, "work_function_eV": {"clean": 4.45, "with_it": 4.36}, "d_band_centre_of_the_bonded_atoms_when_clean_eV": -0.2, "largest_move_of_a_slab_atom_Å": 0.11, "wavenumbers_cm-1": "53 58 96 109 139 217", "poses_and_their_eV_above_it_on_the_structures_mesh": [["Mo to 6 Mo; I to 2 Mo", 0.0], ["Mo to 6 Mo; I to 2 Mo", 0.05], ["Mo to 6 Mo; I to 3 Mo", 0.07], ["Mo to 6 Mo; I to 2 Mo", 0.09]], "structure_Å": "Mo1 0.00 0.00 0.70; I2 -1.69 -1.45 2.56; Mo(s) -0.85 0.13 -1.54; Mo(s) 1.18 -1.75 -1.39; Mo(s) 2.12 0.67 -0.68; Mo(s) 0.13 2.51 -0.68; Mo(s) -2.83 -0.63 0.05; Mo(s) -0.79 -2.58 0.08"}, "doubts": ["Some of these results are doubtful; see the notes after them."], "notes_on_the_results": {"doubts": ["In DFT 1 of its 5 starts didn't stay whole, and the lowest of those became Mo* + I*, so this minimum may be a high and short-lived one, whose energy is no guide to how strongly the face binds it."]}, "run_times": ["a search for a fragment's poses with the learned potential PET-MAD (68 atoms): 100 s on 16 vCPUs (AMD EPYC).", "relaxations with a learned potential, and not DFT (68 atoms): 7 s on one shared H100.", "rev-vdW-DF2 relaxation of a slab, 6 runs (66 to 68 atoms): 29 to 205 s each on 16 vCPUs (AMD EPYC).", "rev-vdW-DF2 single point on a slab, with a search for lower electronic states, 3 runs (66 to 68 atoms): 16 to 300 s each on 16 vCPUs (AMD EPYC).", "r²SCAN+rVV10 single point on a slab, with a search for lower electronic states, 2 runs (66 to 68 atoms): 117 to 778 s each on 16 vCPUs (AMD EPYC, Intel Xeon).", "optB88-vdW single point on a slab, with a search for lower electronic states, 2 runs (66 to 68 atoms): 36 to 48 s each on 16 vCPUs (AMD EPYC).", "RPBE single point on a slab, with a search for lower electronic states, 2 runs (66 to 68 atoms): 34 to 94 s each on 16 vCPUs (AMD EPYC, Intel Xeon).", "rev-vdW-DF2 force constants of an adsorbate by finite differences in the DFT code (68 atoms): 151 s on 16 vCPUs (AMD EPYC)."]}